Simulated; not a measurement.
{"formula": "Na2UO2(P2O7)", "space_group": "Pna2_1", "property": "point defect", "of": {"defect": "Mg on Na's site", "site": ["Na", "4a", 0.1643, 0.265, 0.2672]}, "method": {"name": "r²SCAN supercell at one k-point, searched from several starting structures in PBEsol, corrected for its size, and set against HSE06's band edges", "program": "VASP 6.6.1, with our DFT code for the band edges and the permittivity, and pydefect 0.10.1 for the correction"}, "notes": ["Charges from +1 to −1 were calculated, in a supercell of 112 atoms whose images lie 10.7 Å apart. There, at one mean-value k-point, away from Γ, VASP relaxed eleven defect structures with PBEsol, and then, with r²SCAN, the best at each charge that the defect held. A relaxation stops, often at its first step in the second functional, once it is predicted to gain under 4 meV more in the first or 8 meV in the second, and that gain is counted. One that runs out of steps may have up to 50 meV left. The size correction (after Kumagai and Oba) uses a static permittivity of 6.5 to 11.9 by axis. Of two sites it is on the one that is lowest at a charge of +1, by 0.64 eV in PBEsol. Its other charges were started only there, and on another site its levels may differ.", "The band edges are HSE06's, by our DFT code, 4.3 eV apart. Aligned by the mean electrostatic potential, HSE06's valence-band top lies 0.75 eV below r²SCAN's, and its conduction-band bottom 0.94 eV above r²SCAN's, whose gap is 2.62 eV with the supercell's settings. These values leave out spin–orbit coupling, which narrows the ground state's gap by 0.26 eV. Unless it is said below, a deep level stays put while those edges move, so its depth changes by that edge's shift.", "Only the nearest neighbours are listed, so longer bonds may be left out.", "The remaining notes are on the crystal's structure and ground state.", "Where empty 5f levels set the gap, that in r²SCAN can be far narrower than a hybrid functional's, and we haven't tested it against measurement.", "With spin–orbit coupling a gap in r²SCAN is usually too narrow, so it needn't be nearer the real one than the gap without."], "caution": "Some of these results are doubtful; see the notes after them.", "structure": {"cell": {"a": 13.317, "b": 8.089, "c": 6.976}, "sites": [["Na", "4a", 0.0327, 0.017, 0], ["Na", "4a", 0.1643, 0.265, 0.2672], ["U", "4a", 0.2001, 0.7507, 0.2601], ["P", "4a", 0.0767, 0.3421, 0.7604], ["P", "4a", 0.0972, 0.7113, 0.7601], ["O", "4a", 0.0109, 0.8308, 0.7567], ["O", "4a", 0.0214, 0.7533, 0.2515], ["O", "4a", 0.0437, 0.5314, 0.7764], ["O", "4a", 0.14, 0.2915, 0.9337], ["O", "4a", 0.1447, 0.3164, 0.5882], ["O", "4a", 0.1762, 0.9697, 0.264], ["O", "4a", 0.1613, 0.7121, 0.5798], ["O", "4a", 0.1639, 0.7334, 0.9357], ["O", "4a", 0.2247, 0.5343, 0.2505]], "relaxed_in": "r²SCAN", "starting_structure": "a measured one from the Crystallography Open Database"}, "values": {"stable_charges": null, "transition_levels": null, "formation_energy_with_fermi_level_at_valence_band_top_eV": null, "formation_energy_with_fermi_level_in_mid_gap_eV": null}, "ground_state": {"method": "r²SCAN", "program": "our DFT code", "energy_above_hull_meV_per_atom": 0, "magnetic_order": "none"}, "notes_on_the_results": {"notes": ["The defect's levels aren't settled, since at a charge of 0 and −1 a run didn't finish or didn't settle.", "The study goes on without counting those runs of the defect, so none of the numbers below is settled. That leaves no calculated state at a charge of −1, though one there may be stable. It may lie far lower, so any formation energy below may be far too high, and any charge beyond those that were calculated is a guess. As the Fermi level rises through the gap, the defect's charge goes from +1 to 0. (+1/0) lies 3.05 eV above the valence-band top and 1.25 eV below the conduction-band bottom. A missing state could only deepen the donor level.", "At a charge of +1, it has 7 O at 2.13 to 2.79 Å, where Na had 7 O at 2.29 to 2.70 Å. At a charge of 0, with one unpaired electron and 81% of the atoms' spin on four U, it has 7 O at 2.10 to 2.84 Å, where Na had 7 O at 2.29 to 2.70 Å.", "Formation energy, not settled: −0.15 eV with the Fermi level in mid-gap (−2.30 eV at the valence-band top and 0.75 eV at the conduction-band bottom), under the conditions of growth that favour the defect most, with chemical potentials, counted from the elements at 0 K, of −4.90 eV for Mg and −2.80 eV for Na, in equilibrium with solid UO(PO₄) (structure by analogy), solid Na₄Mg₃(PO₄)₂(P₂O₇) from the Materials Project, solid Mg₂UO₂(PO₄)₂ (structure by analogy) and solid U₁₃O₃₄ from the Materials Project. Where the energy is below zero, the defect would form until it had moved the Fermi level.", "At a charge of 0 the defect can capture a hole from the valence-band top, which frees 3.05 eV. Its luminescence isn't settled, since its levels aren't, so these numbers are only for information. The atoms then move, by 0.9 amu^½ Å in mass-weighted distance, and give 0.39 eV to phonons, so the emission peaks at 2.67 eV. Of that relaxation, 0.29 eV is the correction for the cell's size, mostly for the ions' polarisation beyond it. The motion and its forces are only those within the cell. By the forces that set off that motion, the phonons' mean energy is 100 meV, and so the Huang–Rhys factor is 3.9. That makes the band 0.46 eV wide at half its height in the cold, and 0.47 eV at 300 K. The two states' parabolas cross 4.6 eV up, which is the classical barrier to capture without light. Any error in HSE06's gap passes into these energies.", "At a charge of 0 and −1 at least one starting structure didn't settle, or rearranged the whole cell, and is left out. Much of the conduction-band bottom lies on U, whose 5f levels r²SCAN misplaces, so the defect's levels are less sure than usual.", "The remaining notes are on the crystal's structure and ground state.", "The ground state's band edges weren't searched for again with spin–orbit coupling, so its gap with that may be too wide."], "on_the_method": {"known_error": "Twenty donors' levels were 0.15 eV from measured ones on average, but the seven deeper than 0.1 eV were 0.4 off and the worst 1.4; formation energies were 0.5 eV off for Schottky and Frenkel pairs, nearly all in halides, and a like calculation of neutral oxygen vacancies was 0.8 eV off."}}, "run_times": {"this_property": ["Our DFT code, r²SCAN single point (56 atoms, 18 k-points): 14 s on 16 vCPUs (AMD EPYC).", "Our DFT code, HSE06 single point (56 atoms, 18 k-points): 4.5 min on 32 vCPUs (AMD EPYC).", "Our DFT code, r²SCAN single point with band energies (56 atoms, 32 k-points, bands at 4 k-points): 23 s on 16 vCPUs (AMD EPYC).", "Our DFT code, r²SCAN DFPT Γ-point phonons, permittivity and Born charges with their ground state (56 atoms, 24 k-points, 96-point k-mesh for the field's response in a reduced basis): 2.3 h on 16 vCPUs (AMD EPYC).", "pydefect, finite-size charge corrections, 7 runs: 2 to 3 s each on 4 vCPUs, summing to 16 s.", "Its runs, timed or not, include those on the perfect crystal, and any on an element, but not those behind its hull of competing phases."]}}